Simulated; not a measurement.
{"defect": "As in place of Si", "place": "2.5 Å into the amorphous SiO₂ from interface 2, the C face, (000-1), of 4H-SiC under SiO₂", "stack": "SiO₂ on the polar faces of 4H-SiC", "series": ["an impurity on one Si site of amorphous SiO₂ (at atom Si206) in a stack of SiO₂ on the polar faces of 4H-SiC, by its element"], "model": "The clean cell has 282 atoms and is 11.1 × 11.1 Å in the plane. It repeats 15 Å of 4H-SiC and 11 Å of amorphous SiO₂, with no vacuum. In the plane the 4H-SiC has r²SCAN's lattice constant (a = 3.078 Å). The film is one small, fully bonded network of about 2.2 g/cm³, which stands in for the glass. Interface 1 has 11 Si–O bonds to the film, with one C adatom on three Si. Interface 2 has eight C–Si and three C–O bonds to the film. The cell is one of 48 networks that were annealed by switching bonds under a model of springs, with eight H atoms on chosen sorts of site. The learned potential PET-MAD relaxed the lowest, and r²SCAN chose among eight for a low energy, a clean gap, a small field in the channel and a usual density. The cell was aged until 47 anneals and pushes with PET-MAD proposed nothing that r²SCAN put 0.01 eV lower. r²SCAN then relaxed its atoms and its period. A real interface has many local structures, and this is only one.", "method": "Plane-wave PAW DFT in our DFT code, with waves that fade out about a cutoff of 510 eV and end at 561, the one k-point (¼, ¼, ¼) and 0.01 eV of Gaussian smearing. The meta-GGA r²SCAN and the screened hybrid HSE06 each relaxed all the atoms, at a fixed lattice. The learned potential PET-MAD, which knows no charge, relaxed 48 starts near this site and proposed 16 forms. Rough neutral single points, and then the relaxed states' orbitals, suggested which charges could be stable with the Fermi level between about -1.6 and 4.7 eV on HSE06's scale below. No charge past ±4 was tried, nor past ±2 in a cell that differs from the clean one only by an O atom or an added H. r²SCAN relaxed the likeliest forms, and some that were built by rule, with the charge +3, +1, 0, −1 or −3. In each charge that it held, it also relaxed any new form among the lowest two that another learned potential found from those forms and 32 or more distortions. That search had two rounds, whose starts and forms are counted together, repeats included. The second had more and other distortions, and handed up to twice as many forms to r²SCAN. HSE06 relaxed the lowest of them and further starts, with the charge +1, 0 or −1. Each charge's lowest state was then solved again, in every functional, with a free spin and a search for lower electronic states. A charge counts only if it stays at the defect. Its periodic images are removed by this study's own solution of Komsa and Pasquarello's model, with a Gaussian charge and a fitted dipole between layers of calculated permittivity, lined up at the far atoms. As a check, HSE06 relaxed each state again in a cell of twice the area, without that search. A layer's band edges are calculated apart, in the same functional on a k-mesh, and lined up by the potential at its inner atoms. They are the bulk material's, and lack a thin layer's confinement, though a monolayer's are those of the lone sheet. A crystal's have r²SCAN's shift from spin–orbit coupling, which nothing else has, and a glass's lie in the tails of its bands. No energy has vibrations or temperature.", "known_errors": "Against 10 measured levels of dangling bonds at Si and SiC under SiO₂, HSE06 was 0.58 eV off on average (28% of the gap). That failed our check, as it did no better between like cases than predicting no change. On Si its +1/0 levels were on average 0.31 eV too low (28%), and its 0/−1 levels 0.13 eV too high (12%). On SiC those of a C adatom over a second-layer C, which may not be the measured centre, were 2.01 eV too high (62%). On the hollow site, which was tried afterwards, its +1/0 level was 0.43 eV too low (13%), and its 0/−1 level 0.92 eV too high (28%). Against 46 measured levels of main-group defects in bulk crystals, placed in the middle of such stacks' channels, HSE06 gave a value for 43, and was 0.13 eV off on average (7% of the gap). That missed our marks, but beat predicting no change between like cases. Against 24 measured levels of transition metals placed likewise, HSE06 was 0.18 eV off on average (13% of the gap). That passed our check. Against 9 measured levels in insulators, which are less surely assigned, HSE06 gave a value for 7, and was 0.54 eV off on average (8% of the insulator's calculated gap), mostly too low. That missed our marks, but beat predicting no change between like cases. Against 36 measured valence offsets at insulators, HSE06 was 0.73 eV off on average (36% of their size), mostly too low. That missed our marks, but beat predicting no change between like cases. HSE06's isotropic hyperfine couplings were a median of 22% from 9 measured ones. That missed our marks, but beat predicting no change between like cases. This stack's HSE06 barrier for holes from 4H-SiC into amorphous SiO₂, at its (0001) face, is 0.64 eV (23%) under the median of 4 laboratories' measurements, which span 1.1 eV. This stack's HSE06 barrier for electrons from the valence edge of 4H-SiC into amorphous SiO₂, at its (0001) face, is 0.72 eV (12%) under one laboratory's measurement. A 4×4 k-mesh moved r²SCAN's formation energies of seven defects by up to 0.03 eV (about 1%) in a stack on Si that is 12 Å wide, and a Si vacancy's by 0.18 eV (about 5%) in one of 11 Å. The search for forms had one round unless the method says two, and it can miss a lower one, above all in a glass. After one round, a harder search put some charge over 0.1 eV lower in r²SCAN in 18 of 70 random defects, by 0.55 eV on average (19% of those formation energies) and up to 1.3. After two, a third round did so in 8 of 50 others, by 0.47 eV on average (23% of those formation energies) and up to 1.0. A state with fewer than two unpaired electrons had our DFT code's light search for lower electronic states, and its standard one lowered none of 180 such states. In 139 defects, VASP's r²SCAN levels on the same structures differed by 0.02 eV on average (0.8% of the first layer's HSE06 gap).", "notes": ["The defect may have further levels in its own layer's wider gap, since a charge whose orbital lies in the bands of 4H-SiC can't be kept on it here.", "In charge +1 it lies 1.0 Å into the amorphous SiO₂ from interface 2, the C face, (000-1), of 4H-SiC under SiO₂."], "conventions": "Edges, levels and orbitals count from each functional's own valence edge of 4H-SiC, where that layer comes nearest to the defect. A formation energy has the Fermi level there, and exchanges atoms with grey As and Si. A solid element has its r²SCAN structure, with rVV10 for As, a dense k-mesh, and no spin unless it's Cr, Mn, Fe, Co or Ni. Atoms keep their numbers in the clean stack. The near atoms' places count from the defect's centre, with z across the layers. Each is at its periodic image nearest that, so a bond may cross the cell's edge. An IAO charge is an atom's charge in our DFT code's intrinsic atomic orbitals. A distortion includes any shift of whole layers against each other, which so small a cell can exaggerate.", "the_site_in_the_clean_stack_in_HSE06": {"atoms": [{"atom": "Si206", "bonds_angstrom": ["O 1.598", "O 1.605", "O 1.612", "C 1.846"], "bond_angles_degrees": [105.8, 107.1, 109.1, 110.7, 110.8, 113.3], "iao_charge": 1.66}]}, "band_edges_eV": {"HSE06": {"4H-SiC": {"valence": 0.0, "conduction": 3.13}, "amorphous SiO₂": {"valence": -2.25, "conduction": 5.22}}, "HISS": {"4H-SiC": {"valence": 0.0, "conduction": 3.67}, "amorphous SiO₂": {"valence": -2.58, "conduction": 5.96}}, "TASK": {"4H-SiC": {"valence": 0.0, "conduction": 2.96}, "amorphous SiO₂": {"valence": -2.02, "conduction": 6.47}}, "r²SCAN": {"4H-SiC": {"valence": 0.0, "conduction": 2.6}, "amorphous SiO₂": {"valence": -1.83, "conduction": 4.53}}, "G₀W₀ from HSE06, in the bulk crystal, on HSE06's scale, with no like correction to the defect's levels": {"known_error": "G₀W₀'s edges aren't shown to be better than the hybrids'. It has no vertex terms or vibrations, its gap of Si is 1.41 eV, or 26% over the 1.12 measured at room temperature, and a start from r²SCAN made seven crystals' gaps 6 to 15% narrower.", "4H-SiC": {"valence": -0.68, "conduction": 3.01}}}, "lowest held charges as the Fermi level rises through the gap of 4H-SiC": {"HSE06": ["+1", "0", "−1"], "HISS": ["+1", "0", "−1"], "TASK": ["+1", "0", "−1"], "r²SCAN": ["+1", "0", "−1"]}, "charge_transition_levels": [{"charges": "+1/0", "eV": {"HSE06": 1.78, "HISS": 2.03, "TASK": 1.22, "r²SCAN": 1.09}, "against 4H-SiC": {"in the gap": ["HSE06", "HISS", "TASK", "r²SCAN"]}, "in_HSE06": {"both_charges_can_be_the_lowest": true, "mass_weighted_distortion_angstrom_root_u": 12.9, "note": "The two charges differ in their bonds, so the distortion and any relaxation energy include that rebonding, which may have a barrier.", "from the edges of 4H-SiC, eV": {"over_valence": 1.78, "under_conduction": 1.35}, "from the edges of amorphous SiO₂, eV": {"over_valence": 4.04, "under_conduction": 3.44}, "at the fixed atoms of charge 0": {"vertical_level_eV": 0.01, "relaxation_energy_eV": 1.77}, "eV in a cell of twice the area": 1.79}}, {"charges": "0/−1", "eV": {"HSE06": 2.25, "HISS": 2.68, "TASK": 1.86, "r²SCAN": 1.88}, "against 4H-SiC": {"in the gap": ["HSE06", "HISS", "TASK", "r²SCAN"]}, "in_HSE06": {"both_charges_can_be_the_lowest": true, "mass_weighted_distortion_angstrom_root_u": 1.7, "from the edges of 4H-SiC, eV": {"over_valence": 2.25, "under_conduction": 0.88}, "from the edges of amorphous SiO₂, eV": {"over_valence": 4.51, "under_conduction": 2.96}, "at the fixed atoms of charge 0": {"vertical_level_eV": 2.84, "relaxation_energy_eV": 0.59}, "at the fixed atoms of charge −1": {"vertical_level_eV": 1.65, "relaxation_energy_eV": 0.6}, "eV in a cell of twice the area": 2.31}}], "U = E(q+1) + E(q−1) − 2E(q), in eV, by q": {"0": {"HSE06": 0.47, "HISS": 0.65, "TASK": 0.64, "r²SCAN": 0.79}}, "charge_states": [{"charge": "+1", "formation_energy_eV": {"HSE06": 3.78, "HISS": 3.68, "r²SCAN": 4.37}, "in_HSE06": {"net_spin_moment_mu_B": 0, "atoms": [{"atom": "As283", "bonds_angstrom": {"O237": 1.671, "O251": 1.678, "O266": 1.683, "C11": 1.849}, "bond_angles_degrees": [102.2, 105.6, 107.6, 109.7, 114.2, 116.5], "iao_charge": 1.9}], "new_bonds_angstrom": {"C11–As283": 1.85, "O237–As283": 1.67, "O251–As283": 1.68, "O266–As283": 1.68}, "largest_move_of_a_host_atom_angstrom": {"within 5 Å": 0.09, "beyond": 0.02}, "included_correction_for_periodic_images_eV": 0.12, "near_atoms_angstrom": {"As283": [-0.01, -0.05, 1.47], "O266": [0.69, 1.34, 0.83], "O251": [-1.53, -0.15, 0.78], "O237": [0.93, -1.26, 0.81], "Si213": [2.19, 1.94, 1.27], "O243": [-1.75, -2.35, -1.42], "Si209": [0.94, -2.85, 1.29], "C11": [0.0, -0.19, 3.32], "O252": [3.01, -0.69, -1.28], "Si198": [-3.01, 0.27, 1.42], "O273": [-0.38, -3.42, 0.56], "O263": [3.3, 1.27, 0.35], "O239": [1.0, -0.71, -3.34], "H187": [-0.96, 2.74, 2.17], "O246": [-3.25, 1.76, 0.85], "H186": [2.98, -0.92, 2.19], "Si197": [2.55, -0.6, -2.84]}}, "change of HSE06's formation energy in a cell of twice the area, eV": -0.01, "higher_forms_without_the_electronic_search": {"r²SCAN": [{"eV_higher": 1.04, "net_spin_moment_mu_B": 0, "new_bonds_angstrom": {"O237–As283": 1.79, "O251–As283": 1.75, "O266–As283": 1.76}}]}}, {"charge": "0", "formation_energy_eV": {"HSE06": 5.56, "HISS": 5.71, "r²SCAN": 5.45}, "in_HSE06": {"net_spin_moment_mu_B": 1, "atoms": [{"atom": "As283", "bonds_angstrom": {"O251": 1.751, "O266": 1.761, "O237": 1.762}, "bond_angles_degrees": [93.3, 93.5, 97.4], "iao_charge": 1.34}, {"atom": "C11", "bonds_angstrom": {"Si16": 1.821, "Si21": 1.83, "Si27": 1.832}, "bond_angles_degrees": [115.2, 116.3, 116.6], "iao_charge": -0.83, "iao_charge_in_the_clean_stack": -1.13}], "new_bonds_angstrom": {"O237–As283": 1.76, "O251–As283": 1.75, "O266–As283": 1.76}, "largest_move_of_a_host_atom_angstrom": {"within 5 Å": 0.25, "beyond": 0.08}, "hirshfeld_spins": {"C11": 0.59}, "hyperfine_couplings_MHz": [{"atom": "C11", "isotope": "C-13", "isotropic": 108.0, "principal_values": [40.9, 41.0, 241.9]}, {"atom": "Si16", "isotope": "Si-29", "isotropic": 34.0, "principal_values": [32.5, 33.4, 36.1]}, {"atom": "Si27", "isotope": "Si-29", "isotropic": 33.7, "principal_values": [32.8, 32.9, 35.4]}, {"atom": "Si21", "isotope": "Si-29", "isotropic": 33.7, "principal_values": [32.8, 33.0, 35.3]}], "localised_orbitals": [{"eV": 2.85, "spin": "down", "filling": 0.0, "share_on_the_near_atoms": 0.61, "largest_shares": {"C11": 0.53}}], "included_correction_for_periodic_images_eV": 0.0, "near_atoms_angstrom": {"As283": [0.0, 0.0, 0.0], "O251": [-1.46, -0.15, 0.95], "O266": [0.63, 1.45, 0.78], "O237": [0.91, -1.09, 1.04], "Si213": [2.12, 1.93, 1.25], "Si209": [0.94, -2.69, 1.33], "O243": [-1.74, -2.34, -1.44], "Si198": [-2.94, 0.26, 1.43], "O252": [2.98, -0.69, -1.28], "O273": [-0.32, -3.31, 0.52], "O263": [3.25, 1.26, 0.34], "C11": [0.01, -0.22, 3.51], "O239": [1.02, -0.73, -3.36], "H187": [-0.92, 2.71, 2.17], "O246": [-3.24, 1.76, 0.85], "H186": [2.97, -0.91, 2.21], "Si197": [2.56, -0.61, -2.84], "Si16": [-1.28, 1.0, 3.88], "Si27": [1.74, 0.28, 3.87], "Si21": [-0.42, -1.96, 3.89]}}, "change of HSE06's formation energy in a cell of twice the area, eV": 0.0, "higher_forms_without_the_electronic_search": {"r²SCAN": [{"eV_higher": 1.38, "net_spin_moment_mu_B": 1, "new_bonds_angstrom": {"C11–As283": 1.97, "O237–As283": 1.8, "O251–As283": 1.8, "O266–As283": 1.74}}, {"eV_higher": 3.41, "net_spin_moment_mu_B": 1, "new_bonds_angstrom": {"C11–As283": 1.89, "O237–As283": 1.69, "O251–As283": 1.71, "O266–As283": 1.71}, "broken_bonds_angstrom": {"C5–Si213": 3.43}}]}}, {"charge": "−1", "formation_energy_eV": {"HSE06": 7.82, "HISS": 8.4, "r²SCAN": 7.33}, "in_HSE06": {"net_spin_moment_mu_B": 0, "atoms": [{"atom": "As283", "bonds_angstrom": {"O251": 1.746, "O237": 1.751, "O266": 1.764}, "bond_angles_degrees": [95.8, 97.8, 100.0], "iao_charge": 1.33}], "new_bonds_angstrom": {"O237–As283": 1.75, "O251–As283": 1.75, "O266–As283": 1.76}, "largest_move_of_a_host_atom_angstrom": {"within 5 Å": 0.23, "beyond": 0.07}, "localised_orbitals": [{"eV": 1.93, "spin": "both", "filling": 1.0, "share_on_the_near_atoms": 0.61, "largest_shares": {"C11": 0.54}}], "included_correction_for_periodic_images_eV": 0.01, "near_atoms_angstrom": {"As283": [-0.01, 0.04, -0.07], "O237": [0.95, -1.12, 0.83], "O251": [-1.51, -0.17, 0.8], "O266": [0.62, 1.47, 0.76], "Si209": [0.93, -2.66, 1.32], "Si213": [2.1, 1.93, 1.27], "Si198": [-2.92, 0.25, 1.42], "O243": [-1.74, -2.36, -1.44], "O252": [3.02, -0.69, -1.29], "O273": [-0.33, -3.34, 0.55], "C11": [0.01, -0.22, 3.4], "O263": [3.23, 1.26, 0.34], "H187": [-0.91, 2.69, 2.19], "O239": [1.02, -0.73, -3.36], "O246": [-3.25, 1.75, 0.85], "H186": [2.95, -0.91, 2.22], "Si197": [2.57, -0.62, -2.84]}}, "change of HSE06's formation energy in a cell of twice the area, eV": 0.05, "higher_forms_without_the_electronic_search": {"r²SCAN": [{"eV_higher": 1.22, "net_spin_moment_mu_B": 0, "new_bonds_angstrom": {"C11–As283": 2.1, "O237–As283": 1.77, "O251–As283": 1.89, "O266–As283": 1.93}}, {"eV_higher": 1.69, "net_spin_moment_mu_B": 0, "new_bonds_angstrom": {"C11–As283": 1.97, "O237–As283": 1.75, "O251–As283": 1.79}, "broken_bonds_angstrom": {"C5–Si213": 3.49}}]}}], "to_add_to_HSE06's_formation_energies_eV": {"with Si from amorphous SiO₂ that is in equilibrium with the element O": -8.58}, "charges_tried_and_not_held": {"r²SCAN": {"+3": "a hole lay in the stack's own filled states, wholly or in part"}}, "agreement_of_the_functionals": {"formation_energies_of_one_sign": "3 of 3"}, "run_times": ["r²SCAN relaxation in our DFT code (282 atoms): 48 s on 16 vCPUs (AMD EPYC).", "search of the defect's forms with the learned potential PET-MAD, 2 runs (282 atoms): 288 to 381 s each on 16 vCPUs (AMD EPYC).", "r²SCAN single point with a search for lower states in our DFT code (282 atoms): 100 s on 16 vCPUs (AMD EPYC).", "r²SCAN rough single points on the proposed forms in our DFT code, 3 runs (282 atoms): 102 to 106 s each on 16 vCPUs (AMD EPYC 9755).", "r²SCAN relaxation in our DFT code, 12 runs (282 atoms): 11 to 29 s each on one H100.", "relaxations with a learned potential, and not DFT, 6 runs (282 atoms): 7 to 16 s each on one shared H100.", "r²SCAN single point with a search for lower states in our DFT code, 3 runs (282 atoms): 14 to 15 s each on one H100.", "HSE06 relaxation in our DFT code (282 atoms): 221 s on 16 vCPUs (AMD EPYC).", "HSE06 single point with a search for lower states in our DFT code (282 atoms): 29 s on one H200.", "HSE06 relaxation in our DFT code, 6 runs (282 to 564 atoms): 14 to 64 s each on one H100.", "HSE06 single point with a search for lower states in our DFT code, 6 runs (282 atoms): 30 to 64 s each on one H100.", "HISS single point with a search for lower states in our DFT code, 3 runs (282 atoms): 45 to 59 s each on one H100.", "HISS single point with a search for lower states in our DFT code (282 atoms): 53 s on one H200.", "TASK single point with a search for lower states in our DFT code, 3 runs (282 atoms): 13 to 14 s each on one H100.", "TASK single point with a search for lower states in our DFT code (282 atoms): 84 s on 16 vCPUs (AMD EPYC).", "HSE06 relaxation in our DFT code (564 atoms): 32 s on one H200."]}